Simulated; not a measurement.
{"material": "amorphous Si₆₈Al₁₈Ca₁₄ oxynitride with 25% N", "family": "silicate glasses and oxynitrides", "design": {"base": "Si", "second": "Al", "second_percent": 18, "third": "Ca", "third_percent": 14, "fourth": null, "fourth_percent": 0, "nitrogen": 25}, "nominal_atomic_percent": {"Al": 6.99, "Ca": 5.44, "N": 15.28, "O": 45.85, "Si": 26.42}, "method": "One cell of this glass, which learned potentials quenched from the melt and DFT then relaxed. One cell's values scatter about the glass's. Springs kept the hot anions from pairing. So fast a quench leaves more disorder than a real glass has, and the composition may really crystallise or unmix. VASP then calculated the cells in r²SCAN+rVV10 at one k-point, without spin. A cell counts as relaxed if no force is over 0.15 eV/Å. A learned potential proposes how the ions follow a strain or a field, and directions in which it slides are pinned. That can leave one cell's modulus a fifth too high. The moduli are Voigt's averages, an upper bound. Neighbours are counted within 1.32 times the cation's usual distance to its three nearest anions, and their means are over the cations. The mean bond length averages each kind of bond's median. The formation energy is from the elements' crystals and molecules, whose runs had their own cutoff and k-meshes, with no correction. The electrons' responses are plain r²SCAN's. The spectrum is of independent electrons on a finer mesh, with the empty bands raised by HSE06's shift. Tauc's line is fitted where α is 30,000 to 200,000 per cm, and no gap is given where it ends well below the cells' lowest transitions. The index is at 633 nm, from ε∞ in a finite field, with that spectrum's dispersion.", "check_against_measurements": {"summary": "Against measurements on dense films and bulk glasses of oxides and oxynitrides, this method's mean error, and its root-mean-square error in a change, were: density 1% low and 5% (45 cases); Young's modulus 18% low and 21% (29 cases); index 1% high and 3% (34 cases); dielectric constant κ 3% low and 37% (76 cases); Tauc gap 13% low and 23% (31 cases, and 1 with no value). Over amorphous materials of all sorts, they were 1% high and 2% for 50 bond lengths, and 1% high and 13% for 53 coordination numbers. No formation energy or thermal conductivity was compared.", "properties": {"density": {"bar": "met", "least_change_taken_as_resolved": "12%"}, "Young's modulus": {"bar": "missed, with an error in a change of 21% (23% among films), against a bar of 11% and 64% for predicting no change", "least_change_taken_as_resolved": "26%"}, "refractive index": {"bar": "missed, with an error in a change of 4.1% among films, against a bar of 3.5% and 19% for predicting no change", "least_change_taken_as_resolved": "7%"}, "dielectric constant κ": {"bar": "missed, with an error in a change of 37% (45% among films), against a bar of 15% and 90% for predicting no change", "least_change_taken_as_resolved": "57%"}, "Tauc gap": {"bar": "missed, with an error in a change of 23%, against a bar of 9% and 39% for predicting no change", "least_change_taken_as_resolved": "26%"}, "mean bond length": {"bar": "missed, with an error in a change of 2.7% among films, against a bar of 2% and 22% for predicting no change", "least_change_taken_as_resolved": "4%"}, "mean coordination number": {"bar": "missed, with an error in a change of 13% (15% among films), against a bar of 10% and 69% for predicting no change", "least_change_taken_as_resolved": "17%"}}}, "atoms_in_the_cell": {"Al": 7, "Ca": 6, "N": 15, "O": 46, "Si": 26}, "density_g_per_cm3": 2.833, "youngs_modulus_gpa": 124.764, "mean_coordination": 4.41, "mean_bond_length_angstrom": 1.856, "formation_energy_ev_per_atom": -2.584, "static_dielectric_constant": 7.526, "refractive_index": 1.702, "tauc_gap_ev": 5.887, "bulk_modulus_gpa": 91.47, "shear_modulus_gpa": 49.017, "electronic_dielectric_constant": 2.845, "hse06_gap_between_levels_at_gamma_ev": 4.984, "failures": [], "structure_from_the_learned_potential": {"cubic_cell_side_angstrom": 10.748, "positions_angstrom": {"Al": [[4.663, 9.569, 2.988], [4.345, 10.741, 0.271], [3.06, 4.989, 4.528], [10.228, 4.844, 2.559], [2.273, 10.566, 3.017], [5.529, 2.336, 4.629], [6.602, 5.25, 1.931]], "Ca": [[2.411, 3.019, 9.776], [7.151, 9.856, 8.597], [4.499, 9.615, 5.992], [1.446, 7.88, 4.58], [8.764, 2.206, 0.568], [8.857, 7.1, 7.19]], "N": [[1.123, 7.765, 0.137], [6.612, 5.946, 3.728], [4.102, 5.641, 6.91], [2.314, 0.493, 7.329], [8.932, 10.158, 4.136], [5.668, 1.212, 0.556], [3.097, 9.291, 9.467], [1.702, 1.484, 2.559], [5.829, 9.428, 0.462], [0.173, 3.783, 3.935], [6.935, 5.761, 7.047], [1.591, 5.507, 5.768], [6.886, 6.693, 0.769], [2.597, 4.128, 2.995], [2.592, 6.626, 8.768]], "O": [[8.009, 7.892, 9.204], [9.766, 3.297, 9.36], [0.207, 6.498, 2.489], [8.011, 0.259, 10.364], [4.951, 10.555, 7.998], [5.113, 7.755, 8.103], [7.134, 3.831, 5.21], [4.373, 7.299, 10.666], [3.387, 0.997, 9.836], [1.955, 2.231, 5.076], [5.153, 7.903, 2.561], [0.446, 5.396, 9.522], [10.082, 7.962, 5.438], [8.213, 3.08, 7.409], [10.383, 1.356, 7.87], [5.134, 2.423, 2.958], [8.498, 4.711, 2.909], [5.532, 7.575, 5.514], [1.303, 10.356, 0.592], [8.418, 5.332, 9.592], [3.603, 10.307, 1.801], [9.514, 6.717, 0.376], [4.36, 3.813, 5.152], [7.529, 0.27, 2.198], [10.679, 3.732, 6.84], [10.015, 4.218, 0.923], [3.706, 6.533, 4.113], [3.997, 3.267, 0.744], [3.283, 9.621, 4.114], [6.022, 9.898, 4.0], [0.708, 2.114, 0.026], [4.776, 5.391, 1.9], [8.289, 9.368, 6.72], [9.728, 8.829, 1.756], [0.057, 10.273, 6.175], [7.015, 1.374, 4.679], [4.352, 1.291, 5.609], [2.406, 5.228, 0.44], [5.696, 3.381, 7.363], [6.72, 3.611, 1.202], [9.288, 5.352, 5.333], [10.07, 0.683, 1.843], [0.558, 9.802, 8.844], [0.754, 9.712, 3.311], [3.127, 3.017, 7.337], [2.664, 7.961, 6.486]], "Si": [[3.438, 4.578, 1.6], [5.521, 6.632, 6.914], [5.626, 7.793, 0.868], [6.863, 0.032, 0.714], [4.325, 3.989, 6.785], [10.558, 7.527, 1.292], [3.858, 7.749, 9.193], [9.473, 9.44, 5.628], [0.809, 1.074, 1.178], [9.991, 10.065, 2.79], [1.671, 6.279, 10.15], [5.278, 6.885, 3.977], [7.899, 5.056, 4.383], [0.089, 4.587, 5.447], [3.475, 10.748, 8.558], [1.593, 2.854, 3.552], [9.752, 2.837, 7.813], [1.464, 9.29, 10.127], [0.615, 0.089, 7.561], [9.841, 4.737, 10.152], [2.543, 6.447, 6.983], [2.926, 1.715, 6.25], [8.064, 6.784, 10.33], [7.082, 4.097, 6.861], [7.361, 0.077, 3.83], [5.422, 2.619, 1.389]]}}, "structure_relaxed_by_dft": {"cubic_cell_side_angstrom": 10.727, "positions_angstrom": {"Al": [[4.655, 9.555, 2.972], [4.344, 0.002, 0.259], [3.042, 4.978, 4.529], [10.199, 4.837, 2.565], [2.263, 10.539, 2.998], [5.525, 2.331, 4.627], [6.619, 5.238, 1.948]], "Ca": [[2.431, 3.041, 9.756], [7.155, 9.871, 8.556], [4.478, 9.591, 5.977], [1.446, 7.856, 4.556], [8.719, 2.209, 0.58], [8.843, 7.081, 7.176]], "N": [[1.128, 7.752, 0.146], [6.602, 5.951, 3.737], [4.091, 5.627, 6.905], [2.307, 0.477, 7.305], [8.913, 10.125, 4.111], [5.678, 1.226, 0.504], [3.103, 9.287, 9.462], [1.699, 1.484, 2.55], [5.815, 9.414, 0.478], [0.159, 3.771, 3.937], [6.922, 5.744, 7.03], [1.583, 5.495, 5.767], [6.884, 6.684, 0.781], [2.581, 4.118, 2.995], [2.583, 6.627, 8.757]], "O": [[7.99, 7.887, 9.178], [9.738, 3.282, 9.349], [0.194, 6.495, 2.49], [8.021, 0.246, 10.347], [4.948, 10.54, 7.972], [5.105, 7.746, 8.088], [7.096, 3.808, 5.197], [4.364, 7.286, 10.653], [3.382, 1.014, 9.808], [1.929, 2.224, 5.074], [5.131, 7.885, 2.556], [0.458, 5.369, 9.508], [10.065, 7.924, 5.416], [8.204, 3.055, 7.382], [10.351, 1.33, 7.855], [5.165, 2.405, 2.946], [8.469, 4.71, 2.907], [5.502, 7.563, 5.509], [1.295, 10.348, 0.582], [8.396, 5.317, 9.565], [3.6, 10.306, 1.792], [9.502, 6.69, 0.356], [4.349, 3.803, 5.142], [7.506, 0.303, 2.201], [10.673, 3.721, 6.845], [9.992, 4.205, 0.933], [3.681, 6.523, 4.11], [3.998, 3.265, 0.747], [3.268, 9.591, 4.097], [6.009, 9.869, 3.993], [0.732, 2.139, 0.014], [4.782, 5.38, 1.923], [8.273, 9.336, 6.692], [9.682, 8.822, 1.713], [0.063, 10.237, 6.145], [6.998, 1.351, 4.718], [4.337, 1.284, 5.592], [2.412, 5.224, 0.453], [5.683, 3.362, 7.369], [6.725, 3.614, 1.19], [9.256, 5.325, 5.344], [10.044, 0.701, 1.827], [0.554, 9.759, 8.816], [0.747, 9.679, 3.277], [3.112, 3.007, 7.325], [2.65, 7.956, 6.472]], "Si": [[3.44, 4.569, 1.617], [5.509, 6.618, 6.903], [5.619, 7.775, 0.874], [6.857, 0.033, 0.708], [4.318, 3.978, 6.779], [10.532, 7.519, 1.282], [3.854, 7.741, 9.179], [9.457, 9.405, 5.597], [0.809, 1.09, 1.164], [9.96, 10.05, 2.758], [1.676, 6.267, 10.138], [5.255, 6.869, 3.97], [7.867, 5.047, 4.389], [0.086, 4.576, 5.447], [3.473, 0.01, 8.536], [1.576, 2.842, 3.546], [9.74, 2.819, 7.805], [1.465, 9.274, 10.108], [0.616, 0.072, 7.536], [9.821, 4.726, 10.139], [2.535, 6.44, 6.978], [2.911, 1.708, 6.236], [8.042, 6.773, 10.302], [7.068, 4.078, 6.855], [7.346, 0.077, 3.833], [5.43, 2.612, 1.37]]}}, "run_times": ["melt and quench on the learned potential PET-MAD-S 1.6 (with VASP's single points, to correct its pressure), 6 runs (98 to 100 atoms): 6,333 to 6,949 s each on 4 vCPUs (AMD EPYC).", "r²SCAN+rVV10 relaxation in VASP, 6 runs (98 to 100 atoms): 229 to 389 s each on 16 vCPUs (AMD EPYC, Intel Xeon).", "r²SCAN response to a field in VASP, 4 runs (98 to 100 atoms): 614 to 1,574 s each on 16 vCPUs (AMD EPYC, Intel Xeon).", "r²SCAN+rVV10 force constants in VASP, 4 runs (98 to 100 atoms): 421 to 606 s each on 16 vCPUs (AMD EPYC).", "r²SCAN+rVV10 elastic constants in VASP, 6 runs (98 to 100 atoms): 669 to 1,050 s each on 16 vCPUs (AMD EPYC, Intel Xeon).", "HSE06 levels in VASP, 4 runs (98 to 100 atoms): 99 to 232 s each on 16 vCPUs (AMD EPYC, Intel Xeon).", "r²SCAN optical spectrum in VASP, 4 runs (98 to 100 atoms): 472 to 633 s each on 16 vCPUs (AMD EPYC)."]}